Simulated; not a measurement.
{"formula": "Rb2GeCl6", "space_group": "Fm-3m", "property": "electric field gradients and quadrupole couplings", "method": {"name": "r²SCAN+rVV10", "program": "dft", "known_error": "In our tests on 74 crystals, 83 quadrupole couplings of various elements lay typically 10% from the measured ones, and within 25% four times in five, though small ones can be far off."}, "notes": ["The gradients are for atoms at rest. Vzz is the tensor's principal value of largest size. A coupling is the size of eQVzz/h, for the isotope's tabulated quadrupole moment Q (Stone, IAEA, INDC(NDS)-0833, 2021).", "The remaining notes are on the crystal's structure and ground state.", "The gap of a halide in r²SCAN+rVV10 is typically 25 to 35% too narrow, by our tests."], "structure": {"cell": {"a": 9.821}, "sites": [["Rb", "8c", 0.25, 0.25, 0.25], ["Ge", "4a", 0, 0, 0], ["Cl", "24e", 0.235, 0, 0]], "relaxed_in": "r²SCAN+rVV10", "starting_structure": "a calculated one, made by putting other elements into a structure from the Materials Project or the Crystallography Open Database and relaxing it with the learned potential PET-OMat"}, "values": {"sites": {"Rb": {"Vzz_1e21_V_per_m2": 0.0}, "Ge": {"Vzz_1e21_V_per_m2": 0.0}, "Cl": {"Vzz_1e21_V_per_m2": 19.5, "asymmetry": 0.0, "Vzz_axis": "along ⟨100⟩ (towards a neighbouring Ge)", "isotope": "35Cl", "quadrupole_coupling_size_MHz": 38.5, "highest_NQR_line_MHz": 19.3}}}, "ground_state": {"method": "r²SCAN+rVV10", "program": "dft", "energy_above_hull_meV_per_atom": 0, "magnetic_order": "none"}, "notes_on_the_results": {"notes": ["Among the atoms of Cl, Vzz lies along 3 different directions.", "By Löwdin's projections, Cl's p orbital along the axis of Vzz holds 1.58 electrons, and the two across it 1.95 each on average. These counts move charge from anions to cations, so they compare only between sites with like neighbours, and to about 0.03 electron. In our tests such counts followed large changes of a gradient, but not always those of about 10%."]}, "run_times": {"this_property": ["r²SCAN+rVV10 single point with electric field gradients (9 atoms, 6×6×6 k-mesh): 11 s on 4 vCPUs (Intel Xeon).", "r²SCAN+rVV10 single point (9 atoms, 6×6×6 k-mesh): 14 s on 4 vCPUs (Intel Xeon).", "Together these used 1.7 vCPU-minutes."]}}